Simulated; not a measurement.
{"film": "amorphous In–Ga–Zn oxide (In:Ga:Zn = 1:1:4)", "defect": "an oxygen vacancy", "method": "Plane-wave PAW DFT in VASP 6.6.1, with the potentials In_d, Ga_d_GW, Zn, O and H, at 450 eV, in a periodic amorphous cell of about 72 metal atoms, made self-consistent at the one k-point (¼, ¼, ¼). Each run begins with a rough one in PBEsol, which in a charged cell gives a BRMIX warning, as it starts from neutral atoms. Every run is a single point at a structure that r²SCAN relaxed in our DFT code, in a cell that a learned potential had quenched. A defect's structure is a minimum from a search about one site. It needn't be the lowest there, nor its charge the stable one. The cell has one defect for about 100 O, and a uniform background cancels any charge. Its O are matched to the perfect film's by the least movement, which also names any vacant site, and a distance from the defect is from the nearest of that site and its H. r²SCAN and LAK are meta-GGAs, and HSE06 is a screened hybrid. A shift is a core electron's binding energy, as XPS sees it, less its element's mean in the perfect cell. An initial-state shift has no hole, and is that of the depth of r²SCAN's 1s level, for the metals too. A shift with the hole comes from the cost in total energy of taking an electron from one atom's O 1s, In 3d, Ga 2p or Zn 2p shell and out of the cell, while the valence electrons relax, without spin, and the atoms and the other core electrons are held. That cost less the 1s level's depth is set against its mean over eight O, or two atoms of that metal, drawn at random from the perfect cell, and the difference is added to the initial-state shift. A defect's cell is aligned with the perfect one on the levels of the half of the atoms that lie furthest from the defect. The atoms described are any hydroxyl's O, the nearest metal to any H on metal and, where electrons are trapped, the nearby metal or pair of metals whose spheres gain most s electrons in r²SCAN. Beside an H, those must also match the metals that hold the electrons in our DFT code. If that leaves no O or no metal, the most changed one is added, which is that within 4 Å whose 1s level the defect moves most, up or down. In, Ga and Zn count as bonded to O within 2.65, 2.35 and 2.5 Å, and to H within 2.45, 2.2 and 2.25, and H to O within 1.3.", "film's_making": "The film is modelled by 6 cubic, periodic and stoichiometric cells of 156 atoms, with no surface and no hydrogen of their own. A learned potential cooled each from a melt, at 10 K/ps from 1,900 to 700 K, at no pressure. 2 more of this film's cells were dropped for beginning to crystallise. r²SCAN relaxed the cells to zero pressure, though a cube keeps a shear stress of about 1 GPa, and aged them: it put a vacancy (neutral, and +2) or a proton at each O, or a hydride beside each metal atom, relaxed, undid that and relaxed again, and kept any form that was over 0.04 eV lower with no O–O or metal–metal bond. A wider search can still find lower ones. A sputtered or ALD film isn't made so, and its structure may differ.", "known_errors": "An initial-state shift can have the wrong sign beside a defect: in our first 450 or so defects, r²SCAN's hole added 0.4 to 1.0 eV at a hydroxyl, and took 0.3 to 1.0 eV from a metal with trapped electrons, 0.2 ± 0.1 from a hydride's metal and 0.1 ± 0.2 from an O beside a vacancy. Beside a charged defect that was alone, with no free carriers, the shifts would be roughly 0.2 eV higher for each positive charge and lower for each negative one, which can be 100% of them, and that isn't added. The few drawn atoms leave the zero of the shifts with a hole unsure by about 0.04 eV, or 8% of a shift of 0.5 eV. In five defects' cells, a cutoff of 600 eV or four k-points moved r²SCAN's shifts by at most 0.01 eV, or 2% of their mean size. Between gases, such shifts were within about 5% of those of PySCF with all electrons, though each metal had only two or three gases. No larger cell was tried, and no second code has repeated a film.", "lab_check": "Against hydroxyls' measured O 1s shifts in eight crystalline hydroxides and oxyhydroxides, r²SCAN's were 14% (0.16 eV) off on average, mostly too small, which passes our bar of 25%. LAK's and HSE06's were 12% off. In amorphous InGaZnO₄, ZnGa₂O₄ and ZnAl₂O₄, seven separations of O 1s from a metal's line, less the same in that metal's own oxide, were 92% (0.23 eV) off in r²SCAN, which misses that bar, though the sources themselves scatter by 0.1 to 0.3 eV. The shifts of metal–metal bonds in GaSe and InSe had the right sign and were 33% too small, but are too few for a test. No shift at a vacancy or a hydride was checked.", "series": "XPS shifts: oxygen vacancies in amorphous In–Ga–Zn oxide (In:Ga:Zn = 1:1:4)", "cell": {"name": "cell 1, site 83", "atoms_with_no_defect": "In12 Ga12 Zn48 O84", "side_Å": 12.49, "film's_density_g/cm³": 5.7}, "charge": "+2", "metals_about_the_vacant_site_in_the_perfect_film": "GaZn3", "atoms_within_4_Å_of_the_defect_or_described_below,_by_their_numbers_in_this_cell,_xyz_in_Å": "the vacant site: 0.00 0.00 0.00; O 111: 1.10 1.65 0.39; Zn 68: -0.27 -0.93 2.02; Zn 43: -1.82 1.47 0.50; O 152: -1.57 -1.65 0.81; Ga 21: 2.32 0.58 -0.40; Zn 65: -1.52 -1.68 -1.20; O 98: -1.09 0.96 2.15; O 83: 1.90 -0.28 -1.99; O 129: -0.77 -0.50 -2.79; O 77: -2.21 1.52 -1.42; Ga 23: -0.82 1.35 -2.65; Zn 42: 0.96 1.68 2.44; O 94: 3.07 -0.48 0.88; Zn 40: 0.93 -1.73 -2.73; Zn 35: 0.91 3.41 -0.33; O 104: 1.15 -2.54 2.25; O 151: 0.79 -0.22 3.55; O 99: -0.38 -3.05 -1.98; O 82: -1.30 3.39 0.49; O 117: -0.10 3.05 -2.20; Zn 56: -3.33 -0.90 1.54; O 119: -3.76 0.81 0.69", "atoms": [{"line": "O 1s of atom 152", "is": "the most changed O within 4 Å", "neighbours_(and_how_many_O_each_metal_has)": "Zn at 1.92 Å (4 O), Zn at 2.00 Å (4 O), Zn at 2.01 Å (4 O), Zn at 2.05 Å (4 O)", "from_the_defect_Å": 2.42, "in_the_perfect_film": "Zn at 1.93 Å (4 O), Zn at 1.94 Å (4 O), Zn at 1.97 Å (4 O), Zn at 2.08 Å (5 O)", "moved_from_there_Å": 0.25, "initial-state_shift_in_r²SCAN_eV": 0.64, "of_which_the_change_from_the_perfect_film_eV": 0.56, "shift_with_the_hole_eV": {"r²SCAN": 0.54, "LAK": 0.54, "HSE06": 0.53}}, {"line": "Zn 2p of atom 68", "is": "the most changed metal within 4 Å", "neighbours": "O at 1.92, 1.99, 2.06 and 2.16 Å; nearest metal Ga at 2.88 Å", "from_the_defect_Å": 2.24, "in_the_perfect_film": "O at 1.93, 1.99, 2.01 and 2.02 Å; nearest metal Ga at 2.80 Å", "moved_from_there_Å": 0.48, "initial-state_shift_in_r²SCAN_eV": 0.74, "of_which_the_change_from_the_perfect_film_eV": 0.46, "shift_with_the_hole_eV": {"r²SCAN": 0.7, "LAK": 0.72, "HSE06": 0.74}}], "other_atoms_within_4_Å": {"columns": "the atom (and its neighbours), its distance from the defect in Å, its initial-state shift in r²SCAN, and the change in that from the perfect film, in eV", "rows": ["O 111 (GaZn2) 2.03 0.09 0.43", "Zn 43 (4 O, was 5 O) 2.39 0.11 0.24", "Ga 21 (4 O) 2.42 0.18 0.34", "Zn 65 (4 O, was 5 O) 2.56 0.41 0.31", "O 98 (Zn4, was GaZn3) 2.60 -0.13 0.10", "O 83 (Ga2Zn) 2.77 0.09 0.07", "O 129 (Ga2Zn2) 2.94 0.62 0.17", "O 77 (InGaZn2) 3.03 0.39 0.28", "Ga 23 (4 O) 3.08 0.36 0.03", "Zn 42 (5 O) 3.11 -0.04 -0.35", "O 94 (Ga2Zn) 3.23 0.09 0.14", "Zn 40 (4 O) 3.37 0.08 0.01", "Zn 35 (5 O, was 4 O) 3.55 0.35 0.41", "O 104 (Ga2Zn2, was Ga2Zn) 3.58 0.23 -0.05", "O 151 (GaZn3) 3.64 0.28 -0.37", "O 99 (Zn4) 3.66 0.19 0.06", "O 82 (InGaZn2) 3.67 0.24 0.20", "O 117 (InGaZn2) 3.76 0.34 0.03", "Zn 56 (4 O) 3.78 -0.01 0.18", "O 119 (InZn3) 3.90 0.09 0.18"]}, "initial-state_shifts_in_r²SCAN_of_the_cell's_83_O": {"mean_change_from_the_perfect_film_of_the_13_within_4_Å_eV": 0.14, "greatest_eV": {"here": 0.8, "at_the_same_sites_in_the_perfect_film": 0.8}, "number_over_+0.8_eV": {"here": 0, "at_the_same_sites_in_the_perfect_film": 1}}, "rough_addition_to_the_shifts_beside_the_defect_if_it_were_alone,_with_no_background_or_free_carriers,_as_a_point_charge_in_the_film's_calculated_static_permittivity_eV": 0.44, "mean_seconds_for_one_hole_on_16_vCPUs,_with_the_last_two_starting_from_r²SCAN's_orbitals": {"the start in PBEsol": 169, "r²SCAN": 230, "LAK": 298, "HSE06": 2102}, "run_times": ["r²SCAN ground state, with core levels and field gradients, in VASP, 2 runs (155 to 156 atoms): 589 to 739 s each on 16 vCPUs (AMD EPYC).", "single points with a core hole in r²SCAN, then LAK, then HSE06, in VASP, 2 runs (155 atoms): 2,529 to 3,073 s each on 16 vCPUs (AMD EPYC).", "LAK ground state, with core levels and field gradients, in VASP (155 atoms): 873 s on 16 vCPUs (AMD EPYC).", "HSE06 ground state, with core levels and field gradients, in VASP (155 atoms): 3,702 s on 16 vCPUs (AMD EPYC)."]}